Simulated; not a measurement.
{"formula": "Y3CuGeS7", "space_group": "P6_3", "property": "surface energy and band edges", "of": {"face": "(0 0 0 1)", "terminations": ["Ge, with S at 0.74 Å beneath it as cut", "3 Y, with 3 S at 0.27 Å beneath it as cut"]}, "method": {"name": "r²SCAN on a slab", "program": "dft"}, "notes": ["The cut breaks 14.3 Y–S (2.80 to 3.31 Å) and 1.2 Ge–S (2.19 Å) bonds per nm², besides 1.2 Cu–Cu (2.93 Å) contacts, for the two new faces together.", "The slab's two sides differ, so its energy and stress are their means, and any pair of numbers is in the order of the terminations.", "The slab is bare and stoichiometric. A learned potential (PET-OMat) chose its cut.", "The remaining notes are on the crystal's structure and ground state.", "r²SCAN puts Cu's and Ag's filled d levels too high, so such a compound's gap is typically 0.6 to 1.1 eV too narrow, and can close."], "caution": "Some of these results are doubtful; see the notes after them.", "values": {"mean_surface_energy_J_per_m2": null, "ionisation_energy_eV": null, "electron_affinity_eV": null}, "structure": {"cell": {"a": 9.844, "c": 5.855}, "sites": [["Y", "6c", 0.1359, 0.3582, 0], ["Cu", "2a", 0, 0, 0.0673], ["Ge", "2b", "1/3", "2/3", 0.4185], ["S", "2b", "1/3", "2/3", 0.7929], ["S", "6c", 0.0987, 0.577, 0.2593], ["S", "6c", 0.1013, 0.2581, 0.5462]], "relaxed_in": "r²SCAN", "starting_structure": "a calculated one from the Materials Project", "slab": {"atoms": 72, "thickness_A": 17.6, "surface_cell": {"a": 9.84, "b": 9.84, "gamma": 120.0}}}, "ground_state": {"method": "r²SCAN", "program": "dft", "energy_above_hull_meV_per_atom": 0, "magnetic_order": "none"}, "notes_on_the_results": {"notes": ["As cut, the slab has an electric field inside, from a polar cut or from charge that passes between its sides, and it wasn't relaxed. Another termination of this face needn't have one. Such a field tilts a slab's levels, and makes its energy depend on its thickness. So its figures are unreliable, and none is given as a value."], "on_the_method": {"known_error": "None applies, since it gives no value."}}, "run_times": {"this_property": ["The learned potential PET-OMat, first guess at the structure, which DFT may not use (24 atoms): 8 s on 4 vCPUs (Intel Xeon).", "The learned potential PET-OMat, screening and relaxations of candidate slabs, 4 runs (at most 128 atoms): from 74 s (1 face) to 9.3 min (14 faces) on 16 vCPUs (AMD EPYC), summing to 15 min.", "r²SCAN relaxation in a fixed cell, 7 runs (cell with vacuum): from 24 s (48 atoms, 6 k-points, 5 steps) to 93 s (72 atoms, 9 k-points, 7 steps) on 16 vCPUs (AMD EPYC), summing to 5.7 min.", "r²SCAN single point, 23 runs: from 13 s (48 atoms, 6 k-points, cell with vacuum) to 8.2 min (120 atoms, 25 k-points, cell with vacuum) on 16 vCPUs (AMD EPYC), summing to 42 min.", "r²SCAN single point, 5 runs (24 atoms): from 17 s (45 k-points) to 41 s (28 k-points) on 4 vCPUs (AMD EPYC), summing to 2.4 min.", "r²SCAN single point with band energies, 2 runs (72 atoms, 12 k-points, bands at 18 k-points, cell with vacuum): 2.2 min each on 16 vCPUs (AMD EPYC).", "r²SCAN single point with band energies (24 atoms, 36 k-points, bands at 1 k-point): 26 s on 4 vCPUs (AMD EPYC).", "HSE06 single point with band energies (24 atoms, 36 k-points, bands at 3 k-points): 63 s on 16 vCPUs (AMD EPYC).", "HSE06 single point, 3 runs (48 atoms, cell with vacuum): from 99 s (6 k-points) to 2.9 min (9 k-points) on 16 vCPUs (AMD EPYC), summing to 6.3 min.", "Together these used 20 vCPU-hours.", "These runs were for 8 cuts of its faces together."]}}